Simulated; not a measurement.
{"material": "SrTi₀.₅Ge₀.₅O₃/LaGa₀.₇₅Sc₀.₂₅O₃ on SrTi₀.₅Ge₀.₅O₃(001)", "family": "junctions of perovskite oxides", "design": {"substrate": "SrTi0.5Ge0.5O3", "face": "001", "first": "SrTi0.5Ge0.5O3", "second": "LaGa0.75Sc0.25O3"}, "junction": "SrTi₀.₅Ge₀.₅O₃/LaGa₀.₇₅Sc₀.₂₅O₃ on SrTi₀.₅Ge₀.₅O₃(001)", "structure": "perovskite", "substrate": "SrTi₀.₅Ge₀.₅O₃", "face": "(001)", "method": {"program": "dft", "version": "0.2.0 for most permittivities and relaxations of superlattices", "settings": "PAW at 520 eV. Each layer is relaxed in r²SCAN as a strained bulk crystal. Its band edges are those of a dielectric-dependent hybrid, which is PBE0 with its share of exact exchange set once to the inverse of the layer's electronic permittivity in r²SCAN. r²SCAN adds the shifts from a finer k-mesh and from spin–orbit coupling. The potentials at the atoms of an r²SCAN superlattice line up the two layers, whose middles are held while the interfaces relax, and the barriers are the mean of its two interfaces'."}, "check_against_measurements": {"summary": "The barrier for holes was compared with five measured junctions (Schafranek et al., 2011; Treske et al., 2015; Baniecki et al., 2017; Kim et al., 2019; Hoffmann et al., 2026), which are too few for a verdict. Two of the five are photoemission values that their authors think 0.3 and 0.4 eV too small, and two more junctions were left out since laboratories disagree. Its mean error was 0.58 eV in a value, more than the measured values' mean size of 0.34 eV, and 0.43 eV in a change between two junctions, which beats predicting no change (0.73 eV) only through one of the five. Two barriers calculated as 1.1 eV were measured as 0.16 and 0.30 eV, and one calculated as −0.54 eV as 0.15 eV. HSE06, which hadn't been chosen beforehand, did better on the same five, with 0.37 eV in a value and 0.16 eV in a change. The barrier for electrons did worse than predicting no change, with a mean error of 1.2 eV on six junctions, whose values were derived from valence offsets and gaps, or from tunnelling fits that their authors call underestimates (Kim et al., 2017 and 2019; Cho et al., 2021). Alloys and the gaps are unchecked.", "properties": {"barrier for holes": {"bar": "missed, with too few cases, an error in a change of 0.43 eV, against a bar of 0.35 and 0.73 for predicting no change, and an error in a value of 0.58 eV, against a bar of 0.17", "least_change_taken_as_resolved": "0.75 eV"}}, "failed": {"barrier for electrons": "an error in a change of 0.83 eV, against a bar of 0.13 and 0.27 for predicting no change"}}, "warnings": "An alloy is one small ordered cell, the interfaces are undoped, and the atoms don't vibrate. Whether a layer could be grown, or would relax its strain, separate or take another structure, is untested. Each bulk layer keeps a centre of inversion, so a ferroelectric is calculated unpolarised. The superlattice's free planes can polarise. In five junctions with a titanate, barring their moves in the plane changed the r²SCAN line-up by up to 0.05 eV. Relaxed in the DFT code's r²SCAN, eleven alloys' lattice constants lay from 0.1% below to 0.8% above the interpolated ones, so an alloy's strains can be out by that much. Two B cations in equal amounts are in rock-salt order, whose gap may be far from a random alloy's. The layers share an AO plane at one interface and a BO₂ plane at the other, and the barriers are the mean of the two. Those planes leave no charge even where the cations' valences differ, so any electron gas is left out.", "definitions": "The barrier for electrons is the second layer's conduction edge less the first's, and that for holes is the first's valence edge less the second's. Of the four methods, the last is the result, and the only one that the check against measurements speaks of. The substrate only sets the lattice in the plane. Strain is positive under tension, against a lattice that in an alloy is interpolated linearly between calculated ones.", "barriers_from_the_first_layer_into_the_second_eV": {"r²SCAN": {"electrons": 1.762, "holes": 0.063}, "HSE06": {"electrons": 1.798, "holes": 0.048}, "dielectric-dependent hybrid": {"electrons": 1.802, "holes": 0.078}, "that hybrid with spin–orbit coupling": {"electrons": 1.818, "holes": 0.081}}, "calculated_alignment": "between straddling and staggered, as one barrier is under 0.1 eV", "layers": [{"material": "SrTi₀.₅Ge₀.₅O₃", "is_an_ordered_model_of_an_alloy": true, "strains_along_the_cell_vectors_in_the_plane_percent": [0.0, 0.0], "principal_strains_in_the_plane_percent": [0.0, 0.0], "strain_along_the_growth_percent": -0.1, "mean_bonds_A": {"Ti–O": 1.957, "Ge–O": 1.897}, "mean_B_O_B_angles_degrees": {"in the plane": 180.0, "across the plane": 179.9}, "electronic_permittivity_r2scan": 4.73, "share_of_exact_exchange": 0.211, "orbitals_of_the_edges_r2scan": {"valence": {"O 2p": 1.0}, "conduction": {"O 2p": 0.148, "Ti 3d": 0.851}}, "gap_eV": {"r²SCAN": 3.161, "HSE06": 4.393, "dielectric-dependent hybrid": 4.77, "that hybrid with spin–orbit coupling": 4.756}, "structure_before_relaxing_A": {"symbols": ["O", "O", "O", "O", "O", "O", "O", "O", "O", "O", "O", "O", "Ti", "Ge", "Ge", "Ti", "Sr", "Sr", "Sr", "Sr"], "cell": [[5.451, 0.0, 0.0], [0.0, 5.451, 0.0], [0.0, 0.0, 7.709]], "positions": [[1.226475, 1.499025, -0.192722], [3.951975, 1.226475, 0.192722], [1.499025, 4.224525, -0.192722], [4.224525, 3.951975, 0.192722], [0.272554, 0.0, 1.92725], [2.452946, 2.7255, 1.92725], [1.226475, 1.499025, 4.047222], [3.951975, 1.226475, 3.661778], [1.499025, 4.224525, 4.047222], [4.224525, 3.951975, 3.661778], [-0.272554, 0.0, 5.78175], [2.998054, 2.7255, 5.78175], [0.0, 0.0, 0.0], [2.7255, 2.7255, 0.0], [0.0, 0.0, 3.8545], [2.7255, 2.7255, 3.8545], [2.7255, 0.0, 1.92725], [0.0, 2.7255, 1.92725], [2.7255, 0.0, 5.78175], [0.0, 2.7255, 5.78175]]}, "structure_after_relaxing_A": {"symbols": ["O", "O", "O", "O", "O", "O", "O", "O", "O", "O", "O", "O", "Ti", "Ge", "Ge", "Ti", "Sr", "Sr", "Sr", "Sr"], "cell": [[5.451, 0.0, 0.0], [0.0, 5.451, 0.0], [-0.00012, 0.0, 7.701362]], "positions": [[1.383699, 1.383902, 7.700672], [4.067091, 1.383807, 0.000708], [1.383789, 4.067193, 7.700654], [4.067182, 4.067098, 0.00069], [0.00093, 5e-06, 1.955445], [2.72451, 2.725505, 1.895236], [1.341531, 1.341693, 3.851389], [4.109258, 1.341598, 3.849991], [1.341622, 4.109402, 3.851371], [4.109349, 4.109307, 3.849973], [5.44995, -5e-06, 5.745917], [2.72637, 2.725495, 5.806127], [-0.0, 0.0, -0.0], [2.7255, 2.7255, -0.0], [-6e-05, 0.0, 3.850681], [2.72544, 2.7255, 3.850681], [2.725399, -1.2e-05, 1.925343], [4.1e-05, 2.725488, 1.925339], [2.725481, 1.2e-05, 5.77602], [-0.00016, 2.725512, 5.776024]]}}, {"material": "LaGa₀.₇₅Sc₀.₂₅O₃", "is_an_ordered_model_of_an_alloy": true, "strains_along_the_cell_vectors_in_the_plane_percent": [-2.05, -2.05], "principal_strains_in_the_plane_percent": [-2.05, -2.05], "strain_along_the_growth_percent": 2.07, "mean_bonds_A": {"Ga–O": 1.976, "Sc–O": 2.055}, "mean_B_O_B_angles_degrees": {"in the plane": 155.9, "across the plane": 158.4}, "electronic_permittivity_r2scan": 4.63, "share_of_exact_exchange": 0.216, "orbitals_of_the_edges_r2scan": {"valence": {"O 2p": 0.951, "Ga 3d": 0.01, "La 5p": 0.013, "La 5d": 0.014, "La 4f": 0.008}, "conduction": {"O 2s": 0.009, "O 2p": 0.024, "Ga 4p": 0.005, "Sc 3d": 0.258, "La 5d": 0.181, "La 4f": 0.522}}, "gap_eV": {"r²SCAN": 4.986, "HSE06": 6.239, "dielectric-dependent hybrid": 6.65, "that hybrid with spin–orbit coupling": 6.655}, "structure_before_relaxing_A": {"symbols": ["O", "O", "O", "O", "O", "O", "O", "O", "O", "O", "O", "O", "Ga", "Ga", "Ga", "Sc", "La", "La", "La", "La"], "cell": [[5.451, 0.0, 0.0], [0.0, 5.451, 0.0], [0.0, 0.0, 7.968345]], "positions": [[1.226475, 1.499025, -0.199211], [3.951975, 1.226475, 0.199211], [1.499025, 4.224525, -0.199211], [4.224525, 3.951975, 0.199211], [0.272547, 0.0, 1.992086], [2.452953, 2.7255, 1.992086], [1.226475, 1.499025, 4.183384], [3.951975, 1.226475, 3.784961], [1.499025, 4.224525, 4.183384], [4.224525, 3.951975, 3.784961], [-0.272547, 0.0, 5.976259], [2.998047, 2.7255, 5.976259], [0.0, 0.0, 0.0], [2.7255, 2.7255, 0.0], [0.0, 0.0, 3.984172], [2.7255, 2.7255, 3.984172], [2.7255, 0.0, 1.992086], [0.0, 2.7255, 1.992086], [2.7255, 0.0, 5.976259], [0.0, 2.7255, 5.976259]]}, "structure_after_relaxing_A": {"symbols": ["O", "O", "O", "O", "O", "O", "O", "O", "O", "O", "O", "O", "Ga", "Ga", "Ga", "Sc", "La", "La", "La", "La"], "cell": [[5.451, 0.0, 0.0], [0.0, 5.451, 0.0], [-0.023829, 0.008271, 8.032724]], "positions": [[1.190927, 1.518765, 7.726441], [3.942758, 1.213126, 0.303053], [1.484413, 4.246145, 7.729671], [4.236245, 3.940506, 0.306283], [0.387178, 0.062516, 1.977754], [2.355793, 2.773995, 1.953023], [1.069179, 1.570559, 4.317552], [3.885806, 1.093476, 3.706543], [1.541366, 4.365795, 4.326181], [4.357993, 3.888712, 3.715171], [5.039993, -0.054245, 6.05497], [3.071379, 2.685276, 6.079701], [-0.0, 0.0, 0.0], [2.7255, 2.7255, 0.0], [-0.011914, 0.004135, 4.016362], [2.713586, 2.729635, 4.016362], [2.764232, -0.127772, 1.96592], [-0.039291, 2.580443, 1.975688], [2.66294, 0.136043, 6.066804], [0.015462, 2.878828, 6.057036]]}}], "superlattice": {"thicknesses_A": {"LaGa₀.₇₅Sc₀.₂₅O₃": 22.1, "SrTi₀.₅Ge₀.₅O₃": 25.0}, "atoms_held": [1, 3, 6, 8, 11, 14, 17, 20, 23, 26, 29, 31, 34, 36, 39, 42, 45, 48, 51, 53, 56, 59, 63, 66, 70, 73, 76, 79, 82, 85, 89, 92, 95, 98, 102, 105, 108, 111, 115, 118], "structure_before_relaxing_A": {"symbols": ["O", "O", "O", "O", "O", "O", "O", "O", "O", "O", "O", "O", "O", "O", "O", "O", "O", "O", "O", "O", "O", "O", "O", "O", "O", "O", "O", "O", "O", "O", "O", "O", "O", "Ga", "Ga", "Ga", "Ga", "Ga", "Ga", "Ga", "Ga", "Sc", "Sc", "Sc", "La", "La", "La", "La", "La", "La", "La", "La", "La", "La", "La", "O", "O", "O", "O", "O", "O", "O", "O", "O", "O", "O", "O", "O", "O", "O", "O", "O", "O", "O", "O", "O", "O", "O", "O", "O", "O", "O", "O", "O", "O", "O", "O", "O", "O", "O", "O", "O", "O", "O", "Ti", "Ti", "Ti", "Ge", "Ge", "Ge", "Ge", "Ge", "Ge", "Ge", "Ti", "Ti", "Ti", "Sr", "Sr", "Sr", "Sr", "Sr", "Sr", "Sr", "Sr", "Sr", "Sr", "Sr", "Sr", "Sr"], "cell": [[5.451, 0.0, 0.0], [0.0, 5.451, 0.0], [-0.06592, 0.022745, 47.119418]], "positions": [[1.148836, 1.533239, 46.813135], [1.190927, 1.518765, 7.726441], [1.167098, 1.527036, 15.759165], [3.918929, 1.221397, 8.335777], [3.8951, 1.229668, 16.368501], [1.442322, 4.260619, 46.816365], [1.484413, 4.246145, 7.729671], [1.460584, 4.254416, 15.762395], [4.212416, 3.948777, 8.339007], [4.188587, 3.957048, 16.371731], [0.387178, 0.062516, 1.977754], [0.363349, 0.070787, 10.010478], [0.33952, 0.079058, 18.043202], [2.355793, 2.773995, 1.953023], [2.331964, 2.782266, 9.985747], [2.308135, 2.790537, 18.018471], [1.069179, 1.570559, 4.317552], [1.04535, 1.57883, 12.350276], [1.021521, 1.587101, 20.383], [3.885806, 1.093476, 3.706543], [3.861977, 1.101747, 11.739267], [3.838148, 1.110018, 19.771991], [1.541366, 4.365795, 4.326181], [1.517537, 4.374066, 12.358905], [1.493708, 4.382337, 20.391629], [4.357993, 3.888712, 3.715171], [4.334164, 3.896983, 11.747895], [4.310335, 3.905254, 19.780619], [5.039993, 5.396755, 6.05497], [5.016164, 5.405026, 14.087694], [3.071379, 2.685276, 6.079701], [3.04755, 2.693547, 14.112425], [3.023721, 2.701818, 22.145149], [-0.0, 0.0, 0.0], [5.427171, 0.008271, 8.032724], [5.403342, 0.016542, 16.065448], [2.701671, 2.733771, 8.032724], [2.677842, 2.742042, 16.065448], [5.439086, 0.004135, 4.016362], [5.415257, 0.012406, 12.049086], [5.391428, 0.020677, 20.08181], [2.713586, 2.729635, 4.016362], [2.689757, 2.737906, 12.049086], [2.665928, 2.746177, 20.08181], [2.764232, 5.323228, 1.96592], [2.740403, 5.331499, 9.998644], [2.716574, 5.33977, 18.031368], [5.411709, 2.580443, 1.975688], [5.38788, 2.588714, 10.008412], [5.364051, 2.596985, 18.041136], [2.66294, 0.136043, 6.066804], [2.639111, 0.144314, 14.099528], [0.015462, 2.878828, 6.057036], [-0.008367, 2.887099, 14.08976], [5.418804, 2.89537, 22.122484], [1.318259, 1.406647, 24.014641], [1.318139, 1.406647, 31.716003], [1.318019, 1.406647, 39.417365], [4.001531, 1.406552, 24.016039], [4.001411, 1.406552, 31.717401], [4.001291, 1.406552, 39.418763], [4.067091, 1.383807, 0.000708], [1.318349, 4.089938, 24.014623], [1.318229, 4.089938, 31.715985], [1.318109, 4.089938, 39.417347], [4.001622, 4.089843, 24.016021], [4.001502, 4.089843, 31.717383], [4.001382, 4.089843, 39.418745], [4.067182, 4.067098, 0.00069], [5.38637, 0.02275, 25.970776], [5.38625, 0.02275, 33.672138], [5.38613, 0.02275, 41.3735], [2.65895, 2.74825, 25.910567], [2.65883, 2.74825, 33.611929], [2.65871, 2.74825, 41.313291], [1.275971, 1.364438, 27.86672], [1.275851, 1.364438, 35.568082], [1.275731, 1.364438, 43.269444], [4.043698, 1.364343, 27.865322], [4.043578, 1.364343, 35.566684], [4.043458, 1.364343, 43.268046], [1.276062, 4.132147, 27.866702], [1.275942, 4.132147, 35.568064], [1.275822, 4.132147, 43.269426], [4.043789, 4.132052, 27.865304], [4.043669, 4.132052, 35.566666], [4.043549, 4.132052, 43.268028], [5.38451, 0.02274, 22.059886], [5.38439, 0.02274, 29.761248], [5.38427, 0.02274, 37.46261], [5.38415, 0.02274, 45.163972], [2.66081, 2.74824, 29.821458], [2.66069, 2.74824, 37.52282], [2.66057, 2.74824, 45.224182], [5.38544, 0.022745, 24.015331], [5.38532, 0.022745, 31.716693], [5.3852, 0.022745, 39.418055], [2.65994, 2.748245, 24.015331], [2.65982, 2.748245, 31.716693], [2.6597, 2.748245, 39.418055], [2.7255, 2.7255, -0.0], [5.38538, 0.022745, 27.866012], [5.38526, 0.022745, 35.567374], [5.38514, 0.022745, 43.268736], [2.65988, 2.748245, 27.866012], [2.65976, 2.748245, 35.567374], [2.65964, 2.748245, 43.268736], [2.659839, 0.022733, 25.940674], [2.659719, 0.022733, 33.642036], [2.659599, 0.022733, 41.343398], [5.385481, 2.748233, 25.94067], [5.385361, 2.748233, 33.642032], [5.385241, 2.748233, 41.343394], [2.660041, 0.022757, 22.089989], [2.659921, 0.022757, 29.791351], [2.659801, 0.022757, 37.492713], [2.659681, 0.022757, 45.194075], [5.38528, 2.748257, 29.791355], [5.38516, 2.748257, 37.492717], [5.38504, 2.748257, 45.194079]]}, "structure_after_relaxing_A": {"symbols": ["O", "O", "O", "O", "O", "O", "O", "O", "O", "O", "O", "O", "O", "O", "O", "O", "O", "O", "O", "O", "O", "O", "O", "O", "O", "O", "O", "O", "O", "O", "O", "O", "O", "Ga", "Ga", "Ga", "Ga", "Ga", "Ga", "Ga", "Ga", "Sc", "Sc", "Sc", "La", "La", "La", "La", "La", "La", "La", "La", "La", "La", "La", "O", "O", "O", "O", "O", "O", "O", "O", "O", "O", "O", "O", "O", "O", "O", "O", "O", "O", "O", "O", "O", "O", "O", "O", "O", "O", "O", "O", "O", "O", "O", "O", "O", "O", "O", "O", "O", "O", "O", "Ti", "Ti", "Ti", "Ge", "Ge", "Ge", "Ge", "Ge", "Ge", "Ge", "Ti", "Ti", "Ti", "Sr", "Sr", "Sr", "Sr", "Sr", "Sr", "Sr", "Sr", "Sr", "Sr", "Sr", "Sr", "Sr"], "cell": [[5.451, 0.0, 0.0], [0.0, 5.451, 0.0], [-0.06592, 0.022745, 47.119418]], "positions": [[1.449012, 1.28616, 47.087756], [1.190927, 1.518765, 7.726441], [1.16184, 1.529019, 15.756771], [3.918929, 1.221397, 8.335777], [3.88828, 1.222906, 16.355681], [1.199629, 3.946912, 47.100141], [1.484413, 4.246145, 7.729671], [1.460639, 4.254948, 15.766411], [4.212416, 3.948777, 8.339007], [4.185518, 3.953608, 16.365018], [0.23174, 0.041777, 1.979306], [0.363349, 0.070787, 10.010478], [0.306896, 0.072827, 18.018407], [2.505921, 2.732499, 1.932495], [2.331964, 2.782266, 9.985747], [2.334083, 2.767408, 18.006333], [1.023319, 1.62635, 4.227918], [1.04535, 1.57883, 12.350276], [0.97515, 1.608636, 20.295827], [3.809488, 1.046809, 3.782654], [3.861977, 1.101747, 11.739267], [3.833257, 1.08722, 19.801468], [1.576316, 4.421738, 4.234214], [1.517537, 4.374066, 12.358905], [1.481825, 4.355002, 20.250538], [4.407003, 3.845571, 3.782529], [4.334164, 3.896983, 11.747895], [4.318919, 3.870615, 19.853054], [5.067404, 5.40762, 6.050901], [5.016164, 5.405026, 14.087694], [3.045567, 2.698393, 6.074425], [3.04755, 2.693547, 14.112425], [2.892811, 2.751596, 22.164055], [0.012233, -0.015218, 0.001874], [5.427171, 0.008271, 8.032724], [5.394266, 0.016672, 16.056192], [2.701671, 2.733771, 8.032724], [2.68072, 2.737329, 16.060389], [5.413873, 0.024118, 4.006897], [5.415257, 0.012406, 12.049086], [5.407574, 0.003605, 20.027844], [2.728025, 2.749476, 4.017286], [2.689757, 2.737906, 12.049086], [2.644495, 2.7248, 20.064027], [2.700283, 5.432342, 1.947002], [2.740403, 5.331499, 9.998644], [2.703224, 5.33311, 18.034472], [5.441726, 2.691625, 1.955451], [5.38788, 2.588714, 10.008412], [5.368254, 2.601416, 18.0389], [2.66719, 0.137065, 6.052969], [2.639111, 0.144314, 14.099528], [0.011134, 2.880311, 6.049267], [-0.008367, 2.887099, 14.08976], [5.404069, 2.836327, 22.030209], [1.326787, 1.422453, 23.890096], [1.318139, 1.406647, 31.716003], [1.317786, 1.40044, 39.406702], [4.041754, 1.452576, 24.126332], [4.001411, 1.406552, 31.717401], [3.999985, 1.404423, 39.438334], [4.143849, 1.485135, 0.221097], [1.296701, 4.068842, 23.890484], [1.318229, 4.089938, 31.715985], [1.313609, 4.083339, 39.408251], [3.994716, 4.118585, 24.14791], [4.001502, 4.089843, 31.717383], [3.996504, 4.08682, 39.439817], [3.949539, 4.143218, 0.224589], [5.49267, 0.036225, 25.989303], [5.38625, 0.02275, 33.672138], [5.429861, 0.01725, 41.38756], [2.553666, 2.751745, 25.909394], [2.65883, 2.74825, 33.611929], [2.614197, 2.739143, 41.322588], [1.281974, 1.376671, 27.921888], [1.275851, 1.364438, 35.568082], [1.2648, 1.36428, 43.335685], [4.045683, 1.373785, 27.830571], [4.043578, 1.364343, 35.566684], [4.023823, 1.343729, 43.228852], [1.285402, 4.140498, 27.91693], [1.275942, 4.132147, 35.568064], [1.28297, 4.127194, 43.332482], [4.046932, 4.139114, 27.828493], [4.043669, 4.132052, 35.566666], [4.049073, 4.105168, 43.224358], [5.186935, -0.016241, 22.123529], [5.355838, 0.026251, 29.761817], [5.38427, 0.02274, 37.46261], [5.262979, 0.014445, 45.181641], [2.687441, 2.753062, 29.824654], [2.66069, 2.74824, 37.52282], [2.775617, 2.75036, 45.254909], [5.353028, 0.055339, 24.009725], [5.38532, 0.022745, 31.716693], [5.390776, 0.019036, 39.430362], [2.674271, 2.770163, 24.025132], [2.65982, 2.748245, 31.716693], [2.655789, 2.74402, 39.422528], [2.699092, 2.711144, 0.009029], [5.393314, 0.033276, 27.868293], [5.38526, 0.022745, 35.567374], [5.376514, 0.009097, 43.302739], [2.648566, 2.757378, 27.878091], [2.65976, 2.748245, 35.567374], [2.670096, 2.734888, 43.273215], [2.661493, 0.038277, 25.963779], [2.659719, 0.022733, 33.642036], [2.655106, 0.013732, 41.353932], [5.389259, 2.771035, 25.96793], [5.385361, 2.748233, 33.642032], [5.383346, 2.740262, 41.354405], [2.640724, 0.071982, 22.054631], [2.665858, 0.028257, 29.799622], [2.659801, 0.022757, 37.492713], [2.649323, -0.006969, 45.203479], [5.383388, 2.752318, 29.799714], [5.38516, 2.748257, 37.492717], [5.387344, 2.717302, 45.205302]]}}, "run_times": ["r²SCAN relaxation of a strained layer in the DFT code, 4 runs (20 atoms): 21 to 169 s each on 16 vCPUs (AMD EPYC, Intel Xeon).", "r²SCAN bands and permittivity of a strained layer in the DFT code, 2 runs (20 atoms): 151 to 184 s each on 16 vCPUs (Intel Xeon).", "r²SCAN, HSE06, dielectric-dependent hybrid and spin–orbit levels of a strained layer in the DFT code, 2 runs (20 atoms): 170 to 340 s each on 16 vCPUs (Intel Xeon).", "r²SCAN relaxation of the superlattice (120 atoms): 270 s on 16 vCPUs (Intel Xeon)."]}